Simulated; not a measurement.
{"fragment": "SiN", "formula": "SiN", "face": "CoSi₂(111)", "about": "Part of a survey of atoms and small clusters of C, B, Si and P, some with N or O, which a precursor or co-reactant might leave in the thermal atomic layer deposition of CoSi2 on itself. The slab was cut from the crystal at rev-vdW-DF2's lattice (a = 5.349 Å), and is 10.7 Å thick, with its lowest 50% of atoms held and Si outermost. In rev-vdW-DF2 it had the lowest surface energy of 18 endings of 9 low-index faces that aren't polar, each in its smallest cell, at chemical potentials midway between those of the film's equilibria with its two neighbouring solids. In rev-vdW-DF2's tests of this slab with Cl, CO and an adatom, a finer k-mesh than the energies' moved an energy of adsorption by up to 0.02 eV (1.6%), a wider cell (where the site was the same) by 0.01 eV (1.2%), and more held layers by 0.09 eV (7.5%), where the percentages are of those energies' mean size.", "method": "Plane-wave PAW DFT. rev-vdW-DF2 made the structures and vibrations, from starts that learned potentials proposed, and r²SCAN+rVV10, optB88-vdW and RPBE are single points on those structures. optB88-vdW is close kin to rev-vdW-DF2, so their agreement shows little, and RPBE has no dispersion, so it binds large fragments too weakly. A star marks what is adsorbed. Each fragment is alone in its cell on a clean face, where a film that grows is crowded and rough. Energies are electronic, with no zero-point energy unless they say so. The slab is Co36Si72, with its lowest 54 atoms held, in a cell of 1.12 nm² by 25 Å, with a dipole correction. Its k-mesh is 2×2 shifted for structures and 3×3 shifted for energies, which are extrapolated from a Gaussian smearing of 0.2 eV. Each energy had a search for lower electronic states. rev-vdW-DF2's also tested for a magnet, and the other methods have spin only where it found one. Free molecules and solids were relaxed in rev-vdW-DF2 too, in cells and meshes of their own, and each method has one cutoff for them and the slab. Atoms count as bonded within 1.22 times the sum of their covalent radii plus 0.1 Å, and hollows of different stacking aren't told apart. Wavenumbers are with the slab held still, so by the reduced mass the stretch of a bond to one of its atoms is too low, by up to about half where that atom is much the lighter.", "search": "The learned potential PET-MAD relaxed 40 starts, which were made by docking it at random sites. It then tried 16 changes to the lowest. Another learned potential relaxed 48 more starts. DFT relaxed 3 of the proposed structures.", "known_errors": ["Against 9 binding energies of H, O and small molecules on Ru, Rh and Ir, derived from measurements, the mean absolute error was 0.33 eV (29% of the mean size) in rev-vdW-DF2, 0.49 (43%) in r²SCAN+rVV10, 0.33 (29%) in optB88-vdW and 0.29 (25%) in RPBE. In rev-vdW-DF2, all of them were too strong. RPBE's error is mostly that of NH₃ and two alkanes, which it binds too weakly or not at all. In rev-vdW-DF2, 7 differences between them of over 0.2 eV (0.61 on average) were 25% off, and 100% had the right sign. So rev-vdW-DF2 missed our pass mark (0.2 eV and 25%, with differences under 50% off and 85% right in sign). Trends between faces are barely tested. No measured case had a halogen, a precursor or a large ligand, or was on Mo or a compound.", "No measured case had B, Si, P, a bare cluster or a C–C scission, and the error in an energy of formation grows with each atom.", "A random 75 early fragments were searched again, about three times as hard and from another seed. In rev-vdW-DF2 that found a state over 0.1 eV lower (3% of a mean formation energy) in 6 of them, by at most 0.8 eV. The larger ones among them had had about 50 to 65 starts on PET-MAD, where later ones have 112."], "formation_energy_eV": {"reaction": "NH3(g) + SiH4(g) → SiN* + 3.5 H2(g)", "rev-vdW-DF2": 0.13, "r²SCAN+rVV10": 0.24, "optB88-vdW": 0.13, "RPBE": 0.74, "range": "0.61 eV, 197% of their mean size (0.11 eV without RPBE)", "signs": "agree"}, "in_rev-vdW-DF2": {"bonded": "N to 1 Co and 1 Si; Si to 1 Co and 2 Si", "bonds_to_the_slab_Å": {"N1–Si(s)": [1.69], "N1–Co(s)": [2.08], "Si2–Co(s)": [2.44], "Si2–Si(s)": [2.62, 2.64]}, "own_bonds_Å": {"N1–Si2": 1.68}, "bader_charge_e": -0.92, "bader_charges_e": {"N1": -1.94, "Si2": 1.01}, "work_function_eV": {"clean": 5.15, "with_it": 5.07}, "d_band_centre_of_the_bonded_atoms_when_clean_eV": -1.26, "largest_move_of_a_slab_atom_Å": 0.2, "wavenumbers_cm-1": "133 186 221 282 439 1010", "poses_and_their_eV_above_it_on_the_structures_mesh": [["N to 1 Co and 1 Si; Si to 1 Co and 2 Si", 0.0], ["N to 1 Co and 1 Si; Si to 3 Co and 4 Si", 0.62]], "structure_Å": "N1 0.00 0.00 1.20; Si2 1.38 0.79 1.74; Co(s) 0.86 0.50 -0.63; Si(s) -1.14 -0.66 0.12; Si(s) 2.85 -0.58 0.05; Si(s) 0.92 2.77 0.06"}, "run_times": ["a search for a fragment's poses with the learned potential PET-MAD (110 atoms): 215 s on 16 vCPUs (AMD EPYC).", "relaxations with a learned potential, and not DFT (110 atoms): 6 s on one shared H100.", "rev-vdW-DF2 relaxation of a slab, 4 runs (108 to 110 atoms): 32 to 259 s each on 16 vCPUs (AMD EPYC, Intel Xeon).", "rev-vdW-DF2 single point on a slab, with a search for lower electronic states, 3 runs (108 to 110 atoms): 21 to 368 s each on 16 vCPUs (AMD EPYC, Intel Xeon).", "r²SCAN+rVV10 single point on a slab, with a search for lower electronic states, 2 runs (108 to 110 atoms): 135 to 279 s each on 16 vCPUs (AMD EPYC, Intel Xeon).", "optB88-vdW single point on a slab, with a search for lower electronic states, 2 runs (108 to 110 atoms): 38 to 60 s each on 16 vCPUs (AMD EPYC).", "RPBE single point on a slab, with a search for lower electronic states, 2 runs (108 to 110 atoms): 31 to 32 s each on 16 vCPUs (AMD EPYC).", "rev-vdW-DF2 force constants of an adsorbate by finite differences in the DFT code (110 atoms): 174 s on 16 vCPUs (AMD EPYC)."]}